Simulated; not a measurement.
{"step": "SiH3Cl* → SiH2Cl* + H*", "covered_by": "iPr-amd*, 2 in the cell, or 1.3 a nm²", "abbreviations": {"iPr-amd": "N,N'-diisopropylacetamidinate, C8H17N2"}, "face": "CoSi₂(111)", "about": "Part of a network of reactions for the thermal atomic layer deposition of CoSi2 on itself. The slab was cut from the crystal at rev-vdW-DF2's lattice (a = 5.349 Å), and is 10.7 Å thick, with its lowest 50% of atoms held and Si outermost. In rev-vdW-DF2 it had the lowest surface energy of 18 endings of 9 low-index faces that aren't polar, each in its smallest cell, at chemical potentials midway between those of the film's equilibria with its two neighbouring solids. In rev-vdW-DF2's tests of this slab with Cl, CO and an adatom, a finer k-mesh than the energies' moved an energy of adsorption by up to 0.02 eV (1.6%), a wider cell (where the site was the same) by 0.01 eV (1.2%), and more held layers by 0.09 eV (7.5%), where the percentages are of those energies' mean size.", "method": "Plane-wave PAW DFT in our DFT code. rev-vdW-DF2 made the structures and vibrations, from starts that learned potentials proposed, and r²SCAN+rVV10, optB88-vdW and RPBE are single points on those structures. optB88-vdW is close kin to rev-vdW-DF2, so their agreement shows little. RPBE has no dispersion, so it binds large fragments too weakly, to the slab and to each other. A star marks what is adsorbed. Energies are electronic, with no zero-point energy unless they say so. PET-MAD ran with D3 dispersion. The slab is Co48Si96, with its lowest 72 atoms held, in a cell of 1.49 nm² by 30 Å, with a dipole correction. Its k-mesh is 2×2 shifted for structures and 3×3 shifted for energies, which are extrapolated from a Gaussian smearing of 0.2 eV. Each energy had a search for lower electronic states. rev-vdW-DF2's also tested for a magnet, and the other methods have spin only where it found one. In a bond or a structure the slab's atoms are marked (s) and the layer's (l), and z is from the slab's highest atom under the layer alone. Atoms count as bonded within 1.22 times the sum of their covalent radii plus 0.1 Å, and hollows of different stacking aren't told apart. Wavenumbers are with the slab held still, so by the reduced mass the stretch of a bond to one of its atoms is too low, by up to about half where that atom is much the lighter. The layer is held still too, so the stretch of a heavy atom's bond to one of its light atoms can be several times too low. The layer's copies are spectators, and whatever the equation names is added to them. Every structure has that same count, which stay whole on the slab but are arranged anew, and its energy is taken against the layer alone, as its own search arranged it, which needn't be the lowest way. What is added can squeeze the spectators into the rest of a small cell, which can cost more than on a wide face at this coverage. Only a metal atom that is added, bare or in a complex, may bond to spectators, and not if one of its ligands is their like. Any other bond to one counts as another species, and so as another step. Whether such a layer would form, or last at a process's temperature, isn't tested here. Each reactant and product is at its lowest found, in a cell of its own with the whole layer. But SiH3Cl* was sought by landing the free molecule, so a lower form may lie behind a barrier. A path may pass through such a form, and the values still count from the given one.", "the_layer_alone_in_rev-vdW-DF2": {"copies_by_their_bonds": {"N to 1 Co; N to 1 Si": 2}}, "search": "The learned potential PET-MAD began 18 scans and 40 guesses with the bonds half made, tried tops in 144 further arrangements of the spectators, and refined the lowest. DFT tried 3 of its lowest paths, and a lower one may exist. Moves between sites, of the spectators too, are taken to be faster than the step.", "known_errors": ["Against 15 barriers of small molecules on Ru, Rh, Ir and NiAl, derived from measurements (three are those of functionals that match molecular beams, one of them RPBE), the mean absolute error was 0.41 eV (46% of the mean size) in rev-vdW-DF2, 0.50 (55%) in r²SCAN+rVV10, 0.35 (39%) in optB88-vdW and 0.16 (18%) in RPBE. On average rev-vdW-DF2 put the 7 from the gas 0.56 eV (77%) too low, the 5 splittings on the surface 0.29 eV (31%) too low and the 3 recombinations 0.28 eV (22%) too high. In rev-vdW-DF2, 29 differences between them of over 0.2 eV (0.87 on average) were 58% off, and 86% had the right sign. So rev-vdW-DF2 missed our pass mark (0.2 eV and 25%, with differences under 50% off and 85% right in sign). RPBE met it. Trends between faces are barely tested. No measured case had a halogen, a precursor or a large ligand, or was on Mo or a silicide.", "That check is of clean faces. Among spectators only two values were checked, water's binding among O on Ru and CO's barrier to burning among O on Rh (with 0.44 of a layer, against the measured 0.5), and the mean absolute error was 0.18 eV (20% of the mean size) in rev-vdW-DF2, 0.33 (37%) in r²SCAN+rVV10, 0.18 (21%) in optB88-vdW and 0.27 (30%) in RPBE. These are too few for a pass.", "A lower arrangement may exist. A fragment that is no step's reactant has seldom had such a start.", "Of 161 random states and tops on covered faces, a search twice as long from another seed found one lower by over 0.1 eV for 29 (18%), by 1.12 eV at most, and only a higher one for 25. It found one for 1 of the 2 that had none.", "In 14 random cases with no spin in the narrower cells, VASP's r²SCAN+rVV10 gave the saddles' heights over their two ends within 0.008 eV of this program's on average (1.0% of their mean size), and 0.04 eV at worst."], "outcome": "The top is a saddle that was converged on DFT's forces, with a negative curvature along its mode. DFT relaxations from its two sides gave the structures before and after it. Those could stop at 0.05 eV/Å, so either may be a shelf and no true minimum.", "top_above_the_reactants_eV": {"covered": {"rev-vdW-DF2": 0.57, "r²SCAN+rVV10": 0.37, "optB88-vdW": 0.74, "RPBE": 1.02, "range": "0.65 eV, 96% of their mean size (0.37 eV without RPBE)"}, "clean": {"rev-vdW-DF2": 0.33, "r²SCAN+rVV10": 0.24, "optB88-vdW": 0.39, "RPBE": 0.4}}, "top_above_the_free_molecule_eV": {"covered": {"rev-vdW-DF2": 0.19, "r²SCAN+rVV10": -0.02, "optB88-vdW": 0.25, "RPBE": 1.45, "range": "1.47 eV, 308% of their mean size (0.27 eV without RPBE)", "signs": "too near zero to tell"}, "clean": {"rev-vdW-DF2": 0.04, "r²SCAN+rVV10": -0.06, "optB88-vdW": 0.02, "RPBE": 0.54}}, "top_above_the_products_eV": {"covered": {"rev-vdW-DF2": 1.53, "r²SCAN+rVV10": 1.72, "optB88-vdW": 1.48, "RPBE": 1.35, "range": "0.37 eV, 24% of their mean size (0.24 eV without RPBE)"}, "clean": {"rev-vdW-DF2": 1.38, "r²SCAN+rVV10": 1.55, "optB88-vdW": 1.27, "RPBE": 1.22}}, "reaction_energy_eV": {"covered": {"rev-vdW-DF2": -0.96, "r²SCAN+rVV10": -1.35, "optB88-vdW": -0.74, "RPBE": -0.32, "range": "1.03 eV, 122% of their mean size (0.61 eV without RPBE)", "signs": "agree"}, "clean": {"rev-vdW-DF2": -1.05, "r²SCAN+rVV10": -1.31, "optB88-vdW": -0.88, "RPBE": -0.82}}, "rise_of_the_top_from_the_clean_face_eV": {"rev-vdW-DF2": 0.15, "r²SCAN+rVV10": 0.04, "optB88-vdW": 0.23, "RPBE": 0.92, "range": "0.88 eV, 263% of their mean size (0.19 eV without RPBE)", "signs": "agree"}, "rates": {"about": "By transition-state theory, at kT/h over the highest in free energy of the top and the two sides, with no tunnelling, diffusion or count of equivalent paths. Where two fragments meet, a constant is per site, and is to be multiplied by both coverages. The adsorbate's atoms vibrate harmonically on a rigid slab, with imaginary modes and those under 50 cm⁻¹ raised to that, which understates the entropy of what is loosely bound. They leave out the layer's own vibrations and the entropy of its arrangements.", "°C": [200, 300, 400], "forward": {"rev-vdW-DF2_zero_point_change_to_the_top_eV": -0.08, "rev-vdW-DF2_prefactor_over_the_top_at_300_°C_per_s": "6.9e+11", "log10_rate_constant_per_s": {"rev-vdW-DF2": [6.6, 7.5, 8.2], "r²SCAN+rVV10": [8.7, 9.2, 9.6], "optB88-vdW": [4.8, 6.0, 6.9], "RPBE": [1.8, 3.5, 4.8], "range": [6.9, 5.7, 4.8], "range_without_RPBE": [3.9, 3.2, 2.7]}}, "backward": {"rev-vdW-DF2_zero_point_change_to_the_top_eV": -0.05, "rev-vdW-DF2_prefactor_over_the_top_at_300_°C_per_s": "1.4e+13", "log10_rate_constant_per_s": {"rev-vdW-DF2": [-2.6, 0.2, 2.1], "r²SCAN+rVV10": [-4.7, -1.5, 0.7], "optB88-vdW": [-2.2, 0.5, 2.4], "RPBE": [-0.7, 1.7, 3.5], "range": [4.0, 3.2, 2.8], "range_without_RPBE": [2.5, 2.0, 1.7]}}, "from_the_gas": {"about": "Of an ideal gas that is trapped at every collision, and then either leaves or takes this step, on 15 sites a nm². It assumes a free way to where the path begins, which may be a ready hole in the layer, so the real chance may be orders of magnitude lower.", "collisions_per_site_and_s_at_10_Pa": [9900.0, 9000.0, 8300.0], "log10_chance_per_collision_if_the_way_in_is_free": {"rev-vdW-DF2": [-5.4, -5.0, -4.7], "r²SCAN+rVV10": [-3.2, -3.2, -3.2], "optB88-vdW": [-6.1, -5.6, -5.2], "RPBE": [-18.9, -16.2, -14.2], "range": [15.7, 13.0, 11.0], "range_without_RPBE": [2.9, 2.4, 2.0]}}}, "in_rev-vdW-DF2": {"apart": {"SiH3Cl*": "no bond to the slab", "H*": "H to 1 Co and 1 Si", "SiH2Cl*": "Si to 1 Co and 1 Si"}, "along_the_path": {"before": {"eV_against_the_top_on_the_structures_mesh": -0.51, "parting_Si1–H3_Å": 1.49, "bonded": "no bond to the slab"}, "top": {"eV_against_the_top_on_the_structures_mesh": 0.0, "parting_Si1–H3_Å": 1.7, "bonded": "Si to 1 Si; H to 1 Si"}, "after": {"eV_against_the_top_on_the_structures_mesh": -1.06, "parting_Si1–H3_Å": 2.86, "bonded": "Si to 1 Si; H to 1 Co and 1 Si"}}, "at_the_top": {"bonds_to_the_slab_Å": {"Si1–Si(s)": [2.46], "H3–Si(s)": [1.71]}, "own_bonds_Å": {"Si1–H2": 1.49, "Si1–H3": 1.7, "Si1–H4": 1.5, "Si1–Cl5": 2.15}, "bader_charge_e": -0.42, "bader_charges_e": {"Si1": 2.31, "H2": -0.65, "H3": -0.69, "H4": -0.62, "Cl5": -0.77}, "work_function_eV": {"the_layer_alone": 3.42, "with_it": 3.47}, "wavenumbers_cm-1": "156i 34 53 148 164 372 402 554 672 732 811 841 1288 2063 2145", "to_the_nearest_spectators_Å": ["H2–H(l) 2.51", "Si1–H(l) 3.27"], "structure_Å": "Si1 0.00 0.00 2.11; H2 -1.32 0.44 2.66; H3 -0.42 -1.51 1.45; H4 0.99 1.11 1.94; Cl5 0.91 -1.05 3.76; Si(s) 0.00 -1.01 -0.13; H(l) -3.41 -0.86 2.18; H(l) -0.96 3.10 2.44"}}, "notes": ["Some of the clean face's values are from a cell of another width.", "The two faces' tops are bound in unlike ways, so their difference includes a change of path.", "In RPBE the reactant lies above the free molecule at this structure, so barriers and rates from that state mean little there."], "doubts": ["The barrier to getting through the layer from the gas has no estimate here, and may be what limits this step."], "run_times": ["a search for a fragment's layers with the learned potential PET-MAD (279 atoms): 5,493 s on 16 vCPUs (AMD EPYC).", "anneals by molecular dynamics, and relaxations with a learned potential, and not DFT (198 atoms): 154 s on one shared H100.", "relaxations with a learned potential, and not DFT (198 atoms): 2 s on one shared H100.", "rev-vdW-DF2 relaxation of a slab in our DFT code, 4 runs (198 atoms): 214 to 551 s each on 16 vCPUs (AMD EPYC).", "rev-vdW-DF2 single point on a slab in our DFT code, with a search for lower electronic states, 3 runs (198 atoms): 85 to 1,160 s each on 16 vCPUs (AMD EPYC).", "a search for a fragment's poses with the learned potential PET-MAD (149 atoms): 309 s on 16 vCPUs (Intel Xeon).", "a search for a step's saddles with the learned potential PET-MAD, 2 runs (149 to 203 atoms): 2,604 to 6,257 s each on 16 vCPUs (AMD EPYC, Intel Xeon).", "a search for a fragment's poses among spectators with the learned potential PET-MAD (203 atoms): 1,404 s on 16 vCPUs (Intel Xeon).", "rev-vdW-DF2 search for a saddle and its ends in our DFT code, with the learned potential PET-MAD choosing the steps (203 atoms): 5,207 s on 16 vCPUs (Intel Xeon).", "r²SCAN+rVV10 single point on a slab in our DFT code, with a search for lower electronic states (198 atoms): 479 s on 16 vCPUs (Intel Xeon).", "optB88-vdW single point on a slab in our DFT code, with a search for lower electronic states (198 atoms): 148 s on 16 vCPUs (AMD EPYC).", "RPBE single point on a slab in our DFT code, with a search for lower electronic states (198 atoms): 284 s on 16 vCPUs (Intel Xeon).", "rev-vdW-DF2 single point on a slab in our DFT code, with a search for lower electronic states (203 atoms): 605 s on 32 vCPUs (AMD EPYC).", "r²SCAN+rVV10 single point on a slab in our DFT code, with a search for lower electronic states (203 atoms): 234 s on 32 vCPUs (AMD EPYC).", "optB88-vdW single point on a slab in our DFT code, with a search for lower electronic states (203 atoms): 63 s on 32 vCPUs (AMD EPYC).", "RPBE single point on a slab in our DFT code, with a search for lower electronic states (203 atoms): 45 s on 32 vCPUs (AMD EPYC).", "rev-vdW-DF2 force constants of an adsorbate by finite differences in our DFT code (203 atoms): 2,635 s on 16 vCPUs (Intel Xeon)."]}